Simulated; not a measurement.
{"formula": "Ba6CuAu", "space_group": "P-31c", "property": "Bader charges", "method": {"name": "r²SCAN, with Bader's analysis of the density", "program": "our DFT code", "known_error": "In our tests on over 100 crystals, our DFT code's and VASP's mean charges of an element differed by 0.01 e in the median, and by about 0.3 e at most, in perchlorates, where our DFT code's match a calculation with all the electrons."}, "notes": ["A Bader charge is not an oxidation state: in a salt it's usually smaller, and in an alloy it also counts how the atoms share the space.", "Our own script averages the atoms' charges, and gives any maximum of the density on a bond between two like atoms of a non-metal or metalloid to those atoms.", "The values leave out spin–orbit coupling.", "The remaining notes are on the crystal's structure and ground state.", "r²SCAN can give a metal moments that are too large, or that the real one lacks, and can choose the wrong order."], "caution": "Some of these results are doubtful; see the notes after them.", "structure": {"cell": {"a": 8.056, "c": 15.16}, "sites": [["Ba", "12i", 0.005, 0.3335, 0.1233], ["Cu", "2b", 0, 0, 0], ["Au", "2c", "1/3", "2/3", 0.25]], "relaxed_in": "r²SCAN", "starting_structure": "a calculated one from the Alexandria database"}, "values": {"mean_charges_e": null}, "ground_state": {"method": "r²SCAN", "program": "our DFT code", "energy_above_hull_meV_per_atom": 17, "magnetic_order": "ferromagnetic"}, "notes_on_the_results": {"notes": ["A run for this analysis departs from the ground state's: a moment differs by 0.27 μB. So one of the two isn't converged, or they are in different states. For that reason its figures, which follow, don't count as the crystal's values.", "Bader charges, in e, as each element's mean: Ba +0.62, Cu −1.79 and Au −1.92.", "The atoms' regions have mean volumes, in Å³, of: Ba 53.1, Cu 51.6 and Au 55.8."]}, "run_times": {"this_property": ["Our DFT code, r²SCAN single point with Bader charges (16 atoms, 144 k-points, spin-polarised): 7.3 min on 16 vCPUs (AMD EPYC)."]}}